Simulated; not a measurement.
{"formula": "Pd2PtB", "space_group": "Imm2", "property": "optical response and colour of a metal", "method": {"name": "r²SCAN", "program": "dft", "known_error": "In our tests on 21 metals, its reflectance near 633 nm missed the measured one by 4 percentage points in the median, but by 19 to 28 in copper, TiN and AuAl₂, and in an earlier test by 38 in VN."}, "notes": ["The spectrum is that of independent particles, without local fields or spin–orbit coupling. The free electrons' damping isn't calculated, but taken as 0.1 eV. The transitions between bands are smeared by 0.1 eV, and their lifetimes, which would smooth peaks and dips, are left out.", "A reflectance is a flat surface's at normal incidence, and the colour is that of its mirror reflection in daylight. They and ε are means over polarisations. The film is free-standing and has that mean ε, and the sunlight is AM1.5G. The sphere is far smaller than the wavelength, and a value for a range is a mean over photon energy.", "The lowest plasmon is taken as the first energy at which ε₁ rises through zero with an ε₂ under 2, or under 5 if that zero is sharp. The strongest peak of energy loss can lie far higher. Over 8 eV ε₁ often grazes zero, so the plasmon can be many eV wide, and another zero could have counted. Its energy hasn't been tested against measurement."], "values": {"unscreened_plasma_energy_of_free_electrons_eV": 5.6, "least_unscreened_plasma_energy_over_polarisations_eV": 5.02, "polarisation_of_plasmon_and_onset": "along c", "lowest_plasmon_eV": 20.36, "interband_onset_eV": null, "reflectance_percent": {"450 nm": 52, "550 nm": 58, "633 nm": 63, "650 nm": 63}, "permittivity_at_633_nm": {"ε1": -7.9, "ε2": 18}, "interband_ε2": {"0.5 eV": 44, "0.75 eV": 43, "1 eV": 35, "1.25 eV": 38, "1.5 eV": 30, "2 eV": 18, "3 eV": 11, "5 eV": 6.1}, "plasmonic_quality_−ε1/ε2_at_633_nm": 0.43, "colour_CIELAB": {"L*": 81, "a*": 2, "b*": 6, "C*": 6}, "sunlight_absorbed_by_an_opaque_piece_percent": 36, "daylight_through_a_10_nm_film_percent": 27, "width_of_hyperbolic_range_eV": 0.0, "absorption_of_a_small_sphere_in_water_um2_per_um3": {"400 to 700 nm": 19, "700 to 1350 nm": 4.3}, "mean_interband_ε2_from_800_to_2500_nm": 38}, "structure": {"cell": {"a": 2.833, "b": 7.731, "c": 4.851}, "sites": [["Pd", "4d", 0, 0.179, 0], ["Pt", "2a", 0, 0, 0.4951], ["B", "2b", 0, 0.5, 0.3168]], "relaxed_in": "r²SCAN", "starting_structure": "a calculated one from the Alexandria database"}, "ground_state": {"method": "r²SCAN", "program": "dft", "energy_above_hull_meV_per_atom": 20, "magnetic_order": "none"}, "notes_on_the_results": {"notes": ["The free electrons' plasma energy is 5.60 eV (5.5 along a, 5.0 along b and 6.2 along c). The plasmon is given for light polarised along c, where the crystal conducts best. That polarisation's ε₁ first rises through zero at 3.95 eV, but with an ε₂ of 7.2 that is too damped to count as a plasmon. The lowest zero that is sharp, or has little loss, is the plasmon at 20.36 eV.", "Up to 8 eV, the mean ε₂ of the transitions between bands has a local peak of 46 at 0.6 eV. For light polarised along c, the ε₂ of the transitions between bands is already over 1 at 0.3 eV, the lowest energy that is looked at, so no onset is given. A clear window, in which it stays under 1 just above the plasmon, is looked for only where the plasmon lies under 5 eV.", "At 633 nm, depending on the polarisation, it reflects 59% along a, 67% along b and 63% along c, a contrast of 9 points by the unrounded values.", "The absorption of a small sphere of it in water has no strong, clear peak between 0.5 and 5 eV, but rises to 60 μm² per μm³ by 5 eV. The sphere's plasmon needs ε₁ near −3.5 and a small ε₂.", "From 3.29 eV to 6.64 eV, ε₁ is negative for one polarisation and positive for another, and that is the widest of several such stretches. But to count as hyperbolic it has to be larger in size than ε₂ in both, and no such range is 0.05 eV wide. Within that stretch it comes nearest at 4.89 eV, where ε is −0.98 + 5.9i along a, 0.99 + 6.1i along b and 0.81 + 6.1i along c."]}, "run_times": {"this_property": ["r²SCAN single point with independent-particle optics (4 atoms, 1,152 k-points, 63 bands, k·p interpolation between the k-points): 79 s on 4 vCPUs (AMD EPYC)."]}}